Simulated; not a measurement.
{"formula": "Ta5Ge3", "space_group": "I4/mcm", "property": "vacancy", "of": {"defect": "Ge vacancy", "site": ["Ge", "8h", 0.364, 0.864, 0], "charge": 0}, "method": {"name": "r²SCAN supercell, relaxed in a fixed cell", "program": "dft", "known_error": "In 25 pure metals the vacancy's energy was 0.3 eV from the measured one on average and up to 1.1 eV off; no alloy or metallic compound was checked, and of magnetic compounds only two oxides, whose O vacancies were 0.3 and 0.9 eV too high."}, "notes": ["It is in a supercell of 64 atoms that repeats every 9.4 Å.", "In the compound the chemical potential of Ge is at most its element's, and wherever it is lower, the vacancy costs less by as much.", "An element's sites are numbered in the order in which the structure lists them.", "The values leave out spin–orbit coupling."], "values": {"formation_energy_with_its_atom_put_in_its_element_eV": 1.56, "the_same_with_no_atom_moved_eV": 2.05, "element_as": "Ge (space group Fd-3m)", "change_of_net_moment_muB": 0.0}, "structure": {"cell": {"a": 6.627, "c": 12.023}, "sites": [["Ta", "4c", 0, 0, 0], ["Ta", "16l", 0.1608, 0.6608, 0.1539], ["Ge", "4a", 0, 0, 0.25], ["Ge", "8h", 0.364, 0.864, 0]], "relaxed_in": "r²SCAN", "starting_structure": "a calculated one from the Materials Project"}, "ground_state": {"method": "r²SCAN", "program": "dft", "energy_above_hull_meV_per_atom": 0, "magnetic_order": "none"}, "notes_on_the_results": {"notes": ["Of the sites that DFT relaxed, the cheapest is Ge2.", "Relaxing moves the nearest atoms: 1 Ge by 0.18 Å inwards; 8 Ta by 0.04 to 0.15 Å inwards.", "A learned potential (PET-OMat) gave DFT its first guess, and found no other low minimum by pushing the atoms around this vacancy. A further site was relaxed only with that potential, which puts Ge1 higher, though it can misrank them."]}, "run_times": {"this_property": ["The learned potential PET-OMat, relaxations of a supercell with a vacancy (63 atoms, 2 defect positions): 28 s on 16 vCPUs (AMD EPYC).", "r²SCAN relaxation in a fixed cell, 2 runs (3×3×3 k-mesh, 4 steps): 73 s (64 atoms) and 97 s (63 atoms) on 16 vCPUs (AMD EPYC).", "r²SCAN single point, 5 runs: from 13 s (16 atoms, 600 k-points) to 3.5 min (63 atoms, 150 k-points) on 16 vCPUs (AMD EPYC), summing to 8.2 min.", "r²SCAN single point (16 atoms, 108 k-points): 20 s on 4 vCPUs (AMD EPYC).", "Together these used 3.1 vCPU-hours.", "Its runs, timed or not, include those on the perfect crystal, but not any shared ones behind its element's energy."]}}